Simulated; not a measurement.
{"step": "MoO(NH)(OH)Cl2* → MoO(NH)(OH)Cl* + Cl*", "face": "β-Mo₂N(001)", "about": "Part of a network of reactions for the thermal atomic layer deposition of Mo2N on itself. The slab was cut from the crystal at rev-vdW-DF2's lattice (a = 4.244, c = 7.987 Å), and is 10.3 Å thick, with its lowest 67% of atoms held and Mo and N outermost. In rev-vdW-DF2 it had the lowest surface energy of 12 endings with the film's own formula, of 8 low-index faces that aren't polar, each in its smallest cell. In rev-vdW-DF2's tests of this slab with Cl, CO and an adatom, a finer k-mesh than the energies' moved an energy of adsorption by up to 0.03 eV (1.3%), a wider cell (where the site was the same) by 0.01 eV (0.4%), and more held layers by 0.01 eV (0.6%), where the percentages are of those energies' mean size. In rev-vdW-DF2 3.5% of the bulk crystal's phonon modes are imaginary, down to 125i cm⁻¹, so it may distort, though this slab didn't. By that functional's static energies this ending would take up more N wherever the film is stable, so a lone fragment here binds to a face that would probably be partly covered. Vibrations are taken on a rigid slab, so by the reduced mass the stretch of a bond to one of its N, other than H's, can be a quarter or more too low. The film is taken to be this form of the crystal, though it may grow in another, or be amorphous.", "method": "Plane-wave PAW DFT in our DFT code. rev-vdW-DF2 made the structures and vibrations, from starts that learned potentials proposed, and r²SCAN+rVV10, optB88-vdW and RPBE are single points on those structures. optB88-vdW is close kin to rev-vdW-DF2, so their agreement shows little, and RPBE has no dispersion, so it binds large fragments too weakly. A star marks what is adsorbed. Each fragment is alone in its cell on a clean face, where a film that grows is crowded and rough. Energies are electronic, with no zero-point energy unless they say so. The slab is Mo72N36, with its lowest 72 atoms held, in a cell of 1.08 nm² by 27.5 Å, with a dipole correction. Its k-mesh is 2×2 shifted for structures and 3×3 shifted for energies, which are extrapolated from a Gaussian smearing of 0.2 eV. Each energy had a search for lower electronic states. rev-vdW-DF2's also tested for a magnet, and the other methods have spin only where it found one. Wavenumbers are with the slab held still, so by the reduced mass the stretch of a bond to one of its atoms is too low, by up to about half where that atom is much the lighter. Reactants and products are each at their lowest found, and apart, from runs that aren't among those timed here. Atoms count as bonded within 1.22 times the sum of their covalent radii plus 0.1 Å, and hollows of different stacking aren't told apart.", "search": "The learned potential PET-MAD began 18 scans and 40 guesses with the bonds half made, and refined the lowest, which it also tried at 24 other places. Another learned potential climbed from 32 copies of the lowest tops. DFT tried 3 of the lowest paths, and a lower one may exist. Moves between sites and conformers are taken to be faster than the step. One calculator jumped between all these structures, which is the likely cause of any warning on its trajectory's energy.", "known_errors": ["Against 15 barriers of small molecules on Ru, Rh, Ir and NiAl, derived from measurements (three are those of functionals that match molecular beams, one of them RPBE), the mean absolute error was 0.41 eV (46% of the mean size) in rev-vdW-DF2, 0.50 (55%) in r²SCAN+rVV10, 0.35 (39%) in optB88-vdW and 0.16 (18%) in RPBE. On average rev-vdW-DF2 put the 7 from the gas 0.56 eV (77%) too low, the 5 splittings on the surface 0.29 eV (31%) too low and the 3 recombinations 0.28 eV (22%) too high. In rev-vdW-DF2, 29 differences between them of over 0.2 eV (0.87 on average) were 58% off, and 86% had the right sign. So rev-vdW-DF2 missed our pass mark (0.2 eV and 25%, with differences under 50% off and 85% right in sign). RPBE met it. Trends between faces are barely tested. No measured case had a halogen, a precursor or a large ligand, or was on Mo or a silicide.", "In all 26 whole reactions that were checked against tabulated enthalpies (of metal halides, carbonyls and RuO₄), all four methods put the way from the gaseous precursor to the film too far uphill, by a mean 1.6 to 1.9 eV a molecule (47% to 57% of the mean size). Their spread doesn't show this error, and how it's shared among the steps is unknown.", "A random 162 steps were searched again on PET-MAD alone, about three times as hard and from another seed. In rev-vdW-DF2 its top was over 0.1 eV lower (about 14% of a typical barrier) in 24, and that much higher in 11. Only 10 of the lower ones were converged saddles that lead to the products, and those were at most 0.5 eV lower.", "As a test of the program alone, VASP made r²SCAN+rVV10 single points on the same structures for 1099 steps of smaller fragments without spin. Its barriers differed from our DFT code's by a mean 0.004 eV (0.6% of their mean size), and by at most 0.03."], "outcome": "The top is a saddle that was converged on DFT's forces, with a negative curvature along its mode. DFT relaxations from its two sides gave the structures before and after it. Those could stop at 0.05 eV/Å, so either may be a shelf and no true minimum.", "top_above_the_reactants_eV": {"rev-vdW-DF2": 0.07, "r²SCAN+rVV10": 0.05, "optB88-vdW": 0.05, "RPBE": 0.05, "range": "0.02 eV, of values near zero (0.02 eV without RPBE)"}, "reaction_energy_eV": {"rev-vdW-DF2": -0.91, "r²SCAN+rVV10": -0.9, "optB88-vdW": -0.9, "RPBE": -0.7, "range": "0.21 eV, 25% of their mean size (0.01 eV without RPBE)", "signs": "agree"}, "rates": {"about": "By transition-state theory, at kT/h over the highest in free energy of the top and the two sides, with no tunnelling, diffusion or count of equivalent paths. Where two fragments meet, a constant is per site, and is to be multiplied by both coverages. The adsorbate's atoms vibrate harmonically on a rigid slab, with imaginary modes and those under 50 cm⁻¹ raised to that, which understates the entropy of what is loosely bound.", "°C": [200, 300, 400], "forward": {"rev-vdW-DF2_zero_point_change_to_the_top_eV": -0.01, "rev-vdW-DF2_prefactor_over_the_top_at_300_°C_per_s": "4.9e+12", "log10_rate_constant_per_s": {"rev-vdW-DF2": [12.1, 12.2, 12.3], "r²SCAN+rVV10": [12.2, 12.3, 12.4], "optB88-vdW": [12.2, 12.3, 12.4], "RPBE": [12.3, 12.4, 12.4], "range": [0.2, 0.2, 0.1], "range_without_RPBE": [0.1, 0.1, 0.1]}}, "backward": {"rev-vdW-DF2_zero_point_change_to_the_top_eV": 0.0, "rev-vdW-DF2_prefactor_over_the_top_at_300_°C_per_s": "5.5e+12", "log10_rate_constant_per_s": {"rev-vdW-DF2": [2.3, 4.1, 5.4], "r²SCAN+rVV10": [2.6, 4.4, 5.6], "optB88-vdW": [2.6, 4.4, 5.6], "RPBE": [4.8, 6.2, 7.2], "range": [2.5, 2.1, 1.8], "range_without_RPBE": [0.3, 0.3, 0.2]}}}, "in_rev-vdW-DF2": {"apart": {"MoO(NH)(OH)Cl2*": "Mo to 4 Mo; Cl to 1 Mo; N to 1 Mo; O to 1 Mo (×2)", "MoO(NH)(OH)Cl*": "Mo to 4 Mo; Cl to 1 Mo; N to 1 Mo; O to 1 Mo (×2)", "Cl*": "Cl to 2 Mo"}, "along_the_path": {"before": {"eV_against_the_top_on_the_structures_mesh": -0.08, "parting_Mo1–Cl3_Å": 2.66, "bonded": "Mo to 4 Mo; Cl to 1 Mo; N to 1 Mo; O to 1 Mo (×2)"}, "top": {"eV_against_the_top_on_the_structures_mesh": 0.0, "parting_Mo1–Cl3_Å": 3.15, "bonded": "Mo to 4 Mo; Cl to 1 Mo; N to 1 Mo; O to 1 Mo (×2)"}, "after": {"eV_against_the_top_on_the_structures_mesh": -0.3, "parting_Mo1–Cl3_Å": 3.96, "bonded": "Mo to 4 Mo; Cl to 2 Mo; N to 1 Mo; O to 1 Mo (×2)"}}, "at_the_top": {"bonds_to_the_slab_Å": {"Mo1–Mo(s)": [2.76, 2.83, 2.88, 3.16], "Cl3–Mo(s)": [2.42], "N4–Mo(s)": [1.95], "O6–Mo(s)": [2.07], "O8–Mo(s)": [2.02]}, "own_bonds_Å": {"Mo1–Cl2": 2.37, "Mo1–N4": 1.94, "N4–H5": 1.02, "Mo1–O6": 2.07, "O6–H7": 0.97, "Mo1–O8": 1.8}, "bader_charge_e": -1.68, "bader_charges_e": {"Mo1": 1.69, "Cl2": -0.55, "Cl3": -0.59, "N4": -1.15, "H5": 0.39, "O6": -1.15, "H7": 0.58, "O8": -0.91}, "work_function_eV": {"clean": 4.15, "with_it": 5.17}, "d_band_centre_of_the_bonded_atoms_when_clean_eV": -0.3, "largest_move_of_a_slab_atom_Å": 0.2, "wavenumbers_cm-1": "64i 79 81 90 126 147 170 199 225 263 307 315 342 411 435 516 532 561 682 713 731 835 3401 3668", "structure_Å": "Mo1 0.00 0.00 1.81; Cl2 -0.33 -0.27 4.14; Cl3 -2.18 -2.26 1.96; N4 1.12 -1.59 1.85; H5 1.34 -2.21 2.64; O6 -1.64 1.26 1.90; H7 -2.38 1.11 2.52; O8 1.25 1.30 1.71; Mo(s) -1.68 -1.62 -0.31; Mo(s) 1.29 1.36 -0.31; Mo(s) -1.65 1.29 -0.17; Mo(s) 1.25 -1.55 -0.09"}}, "run_times": ["a search for a fragment's poses with the learned potential PET-MAD (116 atoms): 1,591 s on 16 vCPUs (AMD EPYC).", "a search for a step's saddles with the learned potential PET-MAD (116 atoms): 1,321 s on 16 vCPUs (Intel Xeon).", "rev-vdW-DF2 search for a saddle and its ends in our DFT code, with the learned potential PET-MAD choosing the steps (116 atoms): 1,256 s on 16 vCPUs (AMD EPYC).", "rev-vdW-DF2 relaxation of a slab in our DFT code (108 atoms): 56 s on 16 vCPUs (AMD EPYC).", "rev-vdW-DF2 single point on a slab in our DFT code, with a search for lower electronic states, 3 runs (108 to 116 atoms): 31 to 1,487 s each on 16 vCPUs (AMD EPYC, Intel Xeon).", "r²SCAN+rVV10 single point on a slab in our DFT code, with a search for lower electronic states, 2 runs (108 to 116 atoms): 227 to 458 s each on 16 vCPUs (AMD EPYC).", "optB88-vdW single point on a slab in our DFT code, with a search for lower electronic states, 2 runs (108 to 116 atoms): 95 to 206 s each on 16 vCPUs (Intel Xeon).", "RPBE single point on a slab in our DFT code, with a search for lower electronic states, 2 runs (108 to 116 atoms): 70 to 122 s each on 16 vCPUs (AMD EPYC, Intel Xeon).", "searches for saddles and their ends with a learned potential, and not DFT (116 atoms): 29 s on one shared H100.", "rev-vdW-DF2 force constants of an adsorbate by finite differences in our DFT code, 2 runs (116 atoms): 1,039 to 1,114 s each on 16 vCPUs (Intel Xeon)."]}